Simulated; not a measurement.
{"formula": "Fr2LaAgBr6", "space_group": "Fm-3m", "property": "spin–orbit splittings at the band edges", "method": {"name": "r²SCAN with spin–orbit coupling", "program": "dft", "known_error": "In our tests on 11 semiconductors with no atom heavier than tellurium, r²SCAN's split-off energies were typically 5% under the measured ones (in Carrier and Wei, arXiv:cond-mat/0403409), while its gaps are usually too narrow, and its spin splittings have had only one test against measurement (Sakano et al., arXiv:1205.3005)."}, "notes": ["The bands, and so the gap, were made self-consistent with spin–orbit coupling, with no atom moved.", "The crystal has an inversion, which with time reversal keeps every level twofold, so no band's spins are split.", "The remaining notes are on the crystal's structure and ground state.", "Nearly all the compounds of Fr from which the hull is built are copies of like elements' compounds, so a missing competing phase is likelier than usual.", "r²SCAN+rVV10 puts Cu's and Ag's filled d levels too high, so such a compound's gap is typically 1 to 2 eV too narrow, and can close.", "With spin–orbit coupling a gap in r²SCAN+rVV10 is usually too narrow, so it needn't be nearer the real one than the gap without."], "structure": {"cell": {"a": 11.434}, "sites": [["Fr", "8c", 0.25, 0.25, 0.25], ["Ag", "4a", 0, 0, 0], ["La", "4b", 0.5, 0.5, 0.5], ["Br", "24e", 0.246, 0, 0]], "relaxed_in": "r²SCAN+rVV10", "starting_structure": "a guess, made by putting other elements into another crystal's structure, with its cell estimated from like compounds, by learned potentials and a fit to DFT's volumes"}, "values": {"r²SCAN_gap_without_the_coupling_eV": 3.73, "r²SCAN_gap_with_the_coupling_eV": 3.61, "valence_top_at": "L", "conduction_bottom_at": "Γ", "valence_spin_splitting_meV": 0, "valence_spin_splitting_coefficient_α_eV_Å": 0, "conduction_spin_splitting_meV": 0, "conduction_spin_splitting_coefficient_α_eV_Å": 0}, "ground_state": {"method": "r²SCAN+rVV10", "program": "dft", "energy_above_hull_meV_per_atom": 11, "magnetic_order": "none"}, "notes_on_the_results": {"notes": ["Without the coupling, neither edge is a threefold level that lies clear of the other bands, so no split-off energy is given."]}, "run_times": {"this_property": ["r²SCAN single point, 2 runs (10 atoms): 10 s (3×3×3 k-mesh) and 15 s (5×5×5 k-mesh) on 4 vCPUs (Intel Xeon).", "r²SCAN single point with band energies, 3 runs (10 atoms, 3×3×3 k-mesh): from 15 s (bands at 11 k-points) to 20 s (bands at 13 k-points) on 4 vCPUs (Intel Xeon), summing to 52 s.", "r²SCAN+SOC single point with band energies (10 atoms, 3×3×3 k-mesh, with a search for the band edges over many further k-points): 79 s on 16 vCPUs (Intel Xeon).", "Together these used 26 vCPU-minutes."]}}